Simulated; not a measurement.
{"material": "amorphous SiO₂/largely crystalline HfO₂ with an oxide layer of 75% Pm and 25% W", "family": "dipole layers between amorphous silica and largely crystalline hafnia", "design": {"dopant": "W", "codopant": "Pm", "share": 75}, "added_cations_1e14_per_cm2": {"Pm": 5.44, "W": 1.81}, "method": "Learned potentials made this structure. NEP89 quenched the two films, and PET-MAD relaxed them, and then, with every mass set to 25 u, melted the middle of the stack at 5000 K, held it at 3200 K for 4.5 ps, cooled it to 1400 K in 9 ps and then to 100 K, and relaxed it. r²SCAN in our DFT code at 500 eV (PAW, Γ point, dipole correction) then relaxed it for up to 12 steps, towards 0.12 eV/Å. Atoms tagged 0 stayed where the potentials put them, and those tagged 2 moved as one body. The undoped stacks' and crystalline oxides' values were calculated beforehand in our DFT code, with the same PAW files. A threshold shift is the vacuum step of a blank, which is the same stack with a layer of HfO₂, less this stack's. The learned potential is poor for open 4f shells, so it melted La in place of Pm, and only the DFT relaxation tells the two apart. There Pm is trivalent, with its 4f electrons held in the core, so their levels are left out of the gap.", "check_against_measurements": "This method missed its check: for six elements, differences between mean shifts were 0.32 V off, where 0.25 was allowed and predicting no change gives 0.44. That supports a large change's direction, and not its size. The other quantities are unchecked. No measured shift was compared for Pm. No measured shift was compared for W.", "limits": "There is no silicon channel, gate metal or fixed charge, and the layer was put at the interface by hand. The potentials have no explicit long-range electrostatics. PET-MAD's energies favour large dipoles more than r²SCAN's do, so it probably exaggerates differences between layers. The slab's free faces can set its gap. The melt's height is fixed by an assumed volume for each oxide, which the added thickness mostly repeats.", "note": "This is one small glass. Its step scatters from glass to glass by 0.6 to 1.2 V, depending on the layer, so only the mean of many is a prediction. A state's shares are as our DFT code divides it among the atoms, and another division would give other shares.", "caution": "Some of these results are doubtful; see the notes after them.", "zero_of_the_shifts": "The blank only adds HfO₂ to HfO₂, which should shift nothing, yet its vacuum step lies 0.26 ± 0.05 V from that of the stack with no layer, for an unknown cause. So the zero of these shifts is unsure by about that much, and those from the blank were mostly more negative than the measured ones.", "threshold_shift_of_all_cells_V": {"mean": -0.418, "standard_error": 0.075, "cells": 128, "mean_from_the_stack_with_no_layer": -0.153}, "r2SCAN": {"vacuum_step_hafnia_less_silica_eV": 0.492, "slab_gap_eV": 3.424, "highest_filled_state_shares": {"O": 0.96, "Si": 0.0, "Hf": 0.04, "Pm": 0.0, "W": 0.0}, "lowest_empty_state_shares": {"O": 0.44, "Si": 0.01, "Hf": 0.07, "Pm": 0.03, "W": 0.45}, "threshold_shift_V": -2.152, "largest_force_left_eV_per_angstrom": 0.193, "dopants": {"Pm": {"effective_coordination_number": 5.26, "oxygen_bond_angstrom": 2.343, "share_of_its_oxygens_on_Si": 0.03, "share_of_its_oxygens_on_Hf": 0.77}, "W": {"effective_coordination_number": 3.92, "oxygen_bond_angstrom": 1.78, "share_of_its_oxygens_on_Si": 0.0, "share_of_its_oxygens_on_Hf": 0.25}}, "Si_O_Si_bridges": 47, "oxygens_on_one_Si": 2, "O_O_bonds": 0}, "structure_from_the_learned_potentials": {"cell_angstrom": [10.5, 10.5, 30.0], "elements": "O O O O O O Si O O O O Si O Si O O O O O O Si Si O O O Si O O Si Si O O Si O O O Si Si O O O Si O Si O Si O O O O O Si Si Si O O Si Si O Si O Si O Si O O O Si O O O Si O Hf Hf O O Hf O Hf Hf O O Hf O O Hf O O O O O Hf Hf Hf O O O O O O Hf O Hf O O O Hf O Hf O Hf Hf Hf O O Hf O O O O O O Hf O O O O O O O O Hf O O O Hf Hf O O Hf Hf O O O O Pm O O Pm W Pm Pm O O O O O Pm O O Pm O O O O W", "tags": "01110010100100101010101110010100001011001011010001100111001001001101110112221122112222222111111122212222122211122111112121111222112112212122211111111111111111111111111", "positions_angstrom": [[5.513, 0.102, 5.65], [9.663, 0.571, 9.896], [2.714, 5.649, 12.669], [7.999, 6.821, 12.231], [1.048, 9.253, 6.414], [4.401, 6.578, 8.538], [4.32, 3.607, 9.739], [0.268, 1.223, 5.609], [5.679, 0.983, 12.675], [9.171, 1.807, 7.595], [7.974, 6.078, 5.481], [5.528, 2.566, 12.131], [6.774, 4.021, 6.459], [9.333, 6.546, 8.223], [8.109, 0.251, 12.044], [2.059, 8.61, 8.728], [9.604, 8.756, 11.257], [5.366, 3.629, 8.541], [9.368, 6.58, 9.862], [2.837, 3.448, 9.101], [5.109, 7.698, 9.434], [8.251, 4.642, 6.26], [4.317, 4.933, 10.72], [0.034, 6.371, 12.28], [4.629, 3.697, 13.03], [6.03, 10.327, 8.664], [4.247, 4.987, 6.496], [6.254, 7.11, 10.4], [10.263, 1.562, 8.748], [2.513, 8.817, 10.265], [8.074, 7.434, 7.668], [4.642, 2.486, 6.242], [9.298, 1.867, 5.975], [9.106, 3.44, 5.538], [0.172, 0.476, 12.315], [2.879, 0.58, 6.149], [6.562, 10.409, 11.785], [4.266, 5.141, 12.328], [4.71, 0.629, 8.124], [7.489, 8.835, 5.554], [6.246, 8.9, 12.347], [4.408, 0.924, 6.534], [1.834, 7.574, 11.045], [1.73, 0.905, 12.063], [7.22, 0.104, 7.611], [6.454, 7.312, 11.986], [5.75, 8.758, 8.427], [9.016, 5.047, 7.649], [2.831, 7.26, 6.593], [1.796, 2.348, 11.287], [2.249, 10.228, 11.006], [1.318, 0.357, 6.53], [1.547, 7.996, 7.32], [1.542, 3.397, 10.089], [5.426, 6.252, 12.733], [1.336, 4.922, 10.58], [7.268, 7.373, 6.234], [4.265, 6.544, 6.916], [6.313, 0.097, 10.213], [5.257, 3.793, 6.928], [1.049, 0.831, 8.066], [1.528, 6.123, 11.608], [5.643, 7.14, 6.274], [7.098, 10.354, 5.999], [6.972, 3.206, 12.064], [4.096, 8.514, 10.394], [0.276, 7.023, 7.603], [9.526, 10.385, 11.357], [0.999, 8.044, 15.128], [0.191, 2.993, 9.339], [8.124, 0.929, 5.337], [9.369, 7.164, 11.375], [2.228, 9.595, 20.909], [0.443, 1.925, 24.232], [0.444, 7.18, 24.23], [5.696, 3.078, 24.654], [3.918, 9.28, 18.896], [2.703, 1.015, 15.519], [9.197, 8.329, 24.655], [9.194, 9.765, 23.126], [0.372, 3.415, 20.524], [9.219, 9.376, 20.984], [2.188, 8.327, 24.657], [7.443, 7.181, 24.235], [7.443, 0.675, 22.646], [3.943, 0.675, 22.644], [2.194, 4.514, 23.134], [5.694, 8.329, 24.663], [9.194, 5.887, 24.604], [5.692, 4.228, 21.027], [5.639, 9.467, 20.988], [1.55, 2.271, 19.169], [3.918, 8.285, 20.663], [3.933, 5.211, 20.423], [8.913, 0.42, 19.259], [3.881, 4.4, 18.596], [7.447, 3.402, 22.839], [3.944, 5.927, 22.649], [0.447, 5.918, 22.651], [2.166, 0.02, 17.196], [0.445, 3.392, 22.841], [3.943, 7.178, 24.235], [5.691, 0.637, 24.6], [2.192, 9.762, 23.125], [2.598, 6.854, 20.366], [0.444, 8.642, 22.832], [2.196, 5.885, 24.605], [5.695, 4.518, 23.129], [1.172, 7.903, 18.381], [2.145, 3.693, 17.752], [3.894, 6.644, 15.163], [5.693, 9.766, 23.131], [9.197, 4.516, 23.133], [9.66, 2.097, 15.803], [6.18, 4.871, 15.811], [0.342, 10.233, 19.262], [2.391, 0.428, 19.152], [7.674, 2.127, 15.175], [2.192, 3.074, 24.662], [6.549, 7.765, 14.985], [3.944, 3.4, 22.844], [0.432, 4.507, 18.837], [2.203, 4.237, 21.048], [7.522, 3.344, 20.465], [9.088, 1.394, 17.526], [9.192, 0.635, 24.599], [3.944, 8.649, 22.846], [0.443, 0.668, 22.647], [8.823, 9.174, 14.272], [7.453, 9.496, 18.946], [7.442, 5.928, 22.651], [7.284, 4.158, 18.752], [0.026, 6.282, 18.007], [9.194, 3.077, 24.659], [5.692, 5.887, 24.603], [5.254, 7.245, 17.414], [7.444, 1.931, 24.228], [0.448, 8.501, 20.293], [7.443, 8.649, 22.844], [2.192, 0.632, 24.597], [3.943, 1.927, 24.23], [5.687, 0.038, 19.159], [9.434, 8.928, 16.946], [9.179, 4.462, 21.041], [0.895, 3.062, 16.251], [4.149, 1.398, 19.178], [7.668, 4.168, 13.998], [1.829, 5.61, 16.981], [9.612, 7.058, 19.657], [5.708, 2.991, 17.624], [5.536, 6.575, 15.82], [7.475, 7.64, 20.479], [6.432, 10.322, 15.261], [9.752, 3.639, 14.331], [0.298, 0.47, 15.268], [2.437, 1.1, 13.475], [9.701, 5.936, 16.249], [5.946, 0.612, 17.21], [2.914, 8.193, 16.936], [4.093, 10.172, 15.312], [9.356, 2.043, 20.386], [0.82, 5.237, 14.928], [4.709, 2.399, 10.744], [5.231, 6.827, 20.27], [3.471, 2.609, 16.446], [6.93, 1.558, 19.657], [10.156, 9.217, 15.404]]}, "structure_after_r2SCAN": {"cell_angstrom": [10.5, 10.5, 30.0], "elements": "O O O O O O Si O O O O Si O Si O O O O O O Si Si O O O Si O O Si Si O O Si O O O Si Si O O O Si O Si O Si O O O O O Si Si Si O O Si Si O Si O Si O Si O O O Si O O O Si O Hf Hf O O Hf O Hf Hf O O Hf O O Hf O O O O O Hf Hf Hf O O O O O O Hf O Hf O O O Hf O Hf O Hf Hf Hf O O Hf O O O O O O Hf O O O O O O O O Hf O O O Hf Hf O O Hf Hf O O O O Pm O O Pm W Pm Pm O O O O O Pm O O Pm O O O O W", "tags": "01110010100100101010101110010100001011001011010001100111001001001101110112221122112222222111111122212222122211122111112121111222112112212122211111111111111111111111111", "positions_angstrom": [[5.513, 0.102, 5.65], [9.675, 0.579, 9.906], [2.771, 5.621, 12.729], [8.055, 6.833, 12.202], [1.048, 9.253, 6.414], [4.401, 6.578, 8.538], [4.319, 3.597, 9.744], [0.268, 1.223, 5.609], [5.742, 0.973, 12.617], [9.171, 1.807, 7.595], [7.974, 6.078, 5.481], [5.565, 2.53, 12.058], [6.774, 4.021, 6.459], [9.333, 6.546, 8.223], [8.156, 0.163, 12.066], [2.059, 8.61, 8.728], [9.708, 8.746, 11.232], [5.366, 3.629, 8.541], [9.403, 6.574, 9.855], [2.837, 3.448, 9.101], [5.133, 7.685, 9.441], [8.251, 4.642, 6.26], [4.323, 4.907, 10.737], [0.094, 6.398, 12.316], [4.688, 3.638, 13.005], [6.03, 10.327, 8.664], [4.247, 4.987, 6.496], [6.273, 7.065, 10.386], [10.263, 1.562, 8.748], [2.536, 8.763, 10.263], [8.074, 7.434, 7.668], [4.642, 2.486, 6.242], [9.298, 1.867, 5.975], [9.106, 3.44, 5.538], [0.224, 0.478, 12.325], [2.879, 0.58, 6.149], [6.6, 10.375, 11.766], [4.311, 5.099, 12.353], [4.71, 0.629, 8.124], [7.489, 8.835, 5.554], [6.275, 8.865, 12.299], [4.408, 0.924, 6.534], [1.913, 7.484, 11.016], [1.797, 0.848, 12.036], [7.22, 0.104, 7.611], [6.499, 7.276, 11.978], [5.75, 8.758, 8.427], [9.016, 5.047, 7.649], [2.831, 7.26, 6.593], [1.82, 2.295, 11.269], [2.222, 10.176, 10.948], [1.318, 0.357, 6.53], [1.547, 7.996, 7.32], [1.553, 3.369, 10.107], [5.483, 6.21, 12.728], [1.344, 4.865, 10.664], [7.268, 7.373, 6.234], [4.265, 6.544, 6.916], [6.379, 0.095, 10.191], [5.257, 3.793, 6.928], [1.049, 0.831, 8.066], [1.582, 6.077, 11.669], [5.643, 7.14, 6.274], [7.098, 10.354, 5.999], [6.992, 3.193, 11.936], [4.125, 8.513, 10.387], [0.276, 7.023, 7.603], [9.585, 10.37, 11.369], [1.277, 8.117, 15.345], [0.207, 2.992, 9.325], [8.124, 0.929, 5.337], [9.437, 7.16, 11.38], [2.633, 9.566, 20.788], [0.83, 2.064, 24.098], [0.83, 7.319, 24.097], [6.083, 3.217, 24.52], [4.338, 9.27, 18.806], [3.121, 0.877, 15.396], [9.584, 8.468, 24.521], [9.581, 9.904, 22.993], [0.776, 3.343, 20.446], [9.512, 9.612, 20.87], [2.575, 8.466, 24.523], [7.83, 7.32, 24.102], [7.83, 0.814, 22.512], [4.329, 0.814, 22.51], [2.58, 4.653, 23.0], [6.08, 8.468, 24.529], [9.58, 6.026, 24.47], [6.094, 4.226, 20.89], [6.023, 9.512, 20.868], [2.015, 2.281, 19.012], [4.376, 8.254, 20.574], [4.384, 5.172, 20.214], [9.269, 0.48, 19.01], [4.249, 4.352, 18.395], [7.834, 3.541, 22.705], [4.33, 6.066, 22.515], [0.833, 6.057, 22.517], [2.579, -0.207, 17.032], [0.832, 3.531, 22.708], [4.33, 7.316, 24.101], [6.077, 0.776, 24.467], [2.579, 9.901, 22.992], [3.262, 6.827, 19.745], [0.83, 8.781, 22.698], [2.583, 6.024, 24.471], [6.082, 4.657, 22.996], [1.353, 8.008, 18.478], [2.441, 3.727, 17.597], [4.098, 6.734, 15.216], [6.08, 9.905, 22.998], [9.584, 4.655, 22.999], [9.982, 2.302, 15.663], [6.335, 4.815, 15.649], [0.754, 10.437, 19.245], [2.798, 0.393, 18.959], [8.025, 1.963, 14.91], [2.578, 3.213, 24.528], [6.759, 7.769, 14.911], [4.33, 3.539, 22.711], [0.774, 4.426, 18.774], [2.613, 4.352, 20.9], [7.922, 3.345, 20.32], [9.455, 1.697, 17.391], [9.579, 0.774, 24.465], [4.331, 8.788, 22.712], [0.83, 0.807, 22.514], [9.156, 9.272, 14.558], [7.83, 9.459, 18.831], [7.829, 6.067, 22.517], [7.578, 4.079, 18.595], [0.306, 6.302, 18.279], [9.58, 3.216, 24.525], [6.078, 6.026, 24.47], [5.575, 7.143, 17.41], [7.83, 2.07, 24.094], [0.727, 8.73, 20.312], [7.829, 8.788, 22.711], [2.579, 0.772, 24.464], [4.329, 2.066, 24.096], [6.1, 0.004, 19.004], [9.886, 9.486, 17.196], [9.595, 4.452, 20.905], [1.156, 3.384, 16.037], [4.566, 1.396, 18.97], [7.657, 3.931, 13.953], [2.062, 5.746, 17.033], [9.936, 7.15, 19.889], [5.948, 2.893, 17.607], [5.769, 6.57, 15.77], [7.833, 7.808, 20.507], [6.874, 10.32, 15.163], [9.738, 4.026, 14.444], [0.682, 0.643, 15.24], [2.634, 0.959, 13.367], [9.849, 6.267, 16.607], [6.426, 0.633, 17.089], [3.194, 7.865, 17.243], [4.655, 10.328, 15.059], [9.73, 2.061, 20.198], [0.763, 5.587, 15.127], [4.698, 2.354, 10.7], [5.755, 6.839, 20.315], [3.698, 2.515, 16.354], [7.317, 1.533, 19.526], [10.558, 9.43, 15.603]]}, "notes_on_the_results": {"known_limit": "Where our DFT code holds a lanthanide's 4f shell in the core, it uses pslibrary's PAW files with an added f projector. That projector was set by agreement with VASP, so a repeat in VASP isn't wholly independent. "}, "run_times": ["melt and quench of 2 cells with the learned potential PET-MAD, 64 runs (167 atoms): 3,200 to 5,192 s each on 4 vCPUs (AMD EPYC, Intel Xeon).", "r²SCAN relaxation in our DFT code, 128 runs (167 atoms): 168 to 844 s each on 16 vCPUs (AMD EPYC, Intel Xeon).", "HSE06 single point in our DFT code, 4 runs (167 atoms): 476 to 1,114 s each on 16 vCPUs (AMD EPYC, Intel Xeon)."]}